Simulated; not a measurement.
{"formula": "Sc(OH)I2·5H2O", "space_group": "P-1", "property": "refractive index and optical absorption", "method": {"name": "r²SCAN+rVV10 by independent particles, moved to HSE06's gap, without excitons, local fields, phonons or spin–orbit coupling", "program": "dft", "known_error": "In our tests on three crystals of molecules or rare-gas atoms the refractive index was 6 to 9% too high, partly because their relaxed cells are denser than the measured ones."}, "notes": ["If p, d or f levels of I form a band edge, spin–orbit coupling mixes them, which can brighten a weak or forbidden transition, though not one that parity forbids, and can shrink the spread between polarisations.", "The onsets rest on HSE06's gap, which is too narrow in such crystals, and leave out excitons, which lower a real edge and so take back much of that error, or reverse it. In our two tests, that gap lay 0.3 and 0.4 eV above the measured edge of absorption.", "The remaining notes are on the crystal's structure and ground state.", "In a crystal of molecules, the gap in r²SCAN+rVV10 was typically 35 to 45% narrower than by G₀W₀ in our tests.", "With spin–orbit coupling a gap in r²SCAN+rVV10 is usually too narrow, so it needn't be nearer the real one than the gap without."], "caution": "Some of these results are doubtful; see the notes after them.", "structure": {"cell": {"a": 7.752, "b": 8.583, "c": 8.92, "alpha": 73.9, "beta": 65.57, "gamma": 76.67}, "sites": [["Sc", "2i", 0.0402, 0.1573, 0.3312], ["O", "2i", 0.0709, 0.9044, 0.4104], ["O", "2i", 0.0444, 0.92, 0.839], ["O", "2i", 0.1055, 0.3518, 0.097], ["O", "2i", 0.1221, 0.3512, 0.3972], ["O", "2i", 0.2376, 0.6862, 0.6312], ["O", "2i", 0.3458, 0.0935, 0.2079], ["H", "2i", 0.1329, 0.8296, 0.3331], ["H", "2i", 0.1185, 0.8452, 0.9029], ["H", "2i", 0.089, 0.0259, 0.8079], ["H", "2i", 0.1584, 0.4518, 0.0786], ["H", "2i", 0.1631, 0.3178, 0.9887], ["H", "2i", 0.1649, 0.3228, 0.4915], ["H", "2i", 0.2485, 0.5682, 0.6728], ["H", "2i", 0.1865, 0.4439, 0.3191], ["H", "2i", 0.3524, 0.7064, 0.5303], ["H", "2i", 0.4379, 0.1673, 0.1274], ["H", "2i", 0.4193, 0.9886, 0.2346], ["I", "2i", 0.2927, 0.687, 0.0867], ["I", "2i", 0.326, 0.2486, 0.7003]], "relaxed_in": "r²SCAN+rVV10", "starting_structure": "a calculated one from the Materials Project"}, "values": {"refractive_index_at_long_wavelengths": 1.69, "electronic_permittivity": 2.85, "refractive_index_at_589_nm": 1.72, "refractive_index_at_589_nm_by_polarisation": {"at 13° from a": 1.7, "at 44° from b": 1.71, "at 47° from b": 1.75}, "birefringence_at_long_wavelengths": 0.055, "birefringence_at_589_nm": 0.057, "abbe_number": 34, "onset_of_direct_absorption_at_1_per_μm_eV": 4.85, "onset_above_band_gap_eV": 0.05, "onset_of_direct_absorption_at_10_per_μm_eV": 6.07, "direct_absorption_at_589_nm_per_μm": 0, "efficiency_of_an_ideal_solar_cell_0.5_μm_thick_by_direct_absorption_percent": 0.0}, "ground_state": {"method": "r²SCAN+rVV10", "program": "dft", "energy_above_hull_meV_per_atom": 0, "magnetic_order": "none"}, "notes_on_the_results": {"notes": ["Every transition is moved up by 0.86 eV, which makes the least direct gap 4.81 eV, as in HSE06. That is also its band gap, to within 0.02 eV.", "The transition across r²SCAN+rVV10's least direct gap, at Γ, is weak: its Kane energy 2|p|²/m is 0.30 eV, as a mean over polarisations. The first transition at that point whose mean Kane energy is 1 eV or more lies 0.84 eV higher.", "Some polarisation reaches 1 per μm at 4.81 eV, and at 5.31 eV all of them do, a spread of 0.50 eV. The first polarisation lies at 48° from a and the last at 40° from b, 84° apart. In between, the strongest absorption falls back to 0.27 per μm, at 5.11 eV.", "Up to 12 eV, the mean ε₂, smoothed by 0.1 eV, has a peak of 5.1 at 8.4 eV.", "Spin–orbit coupling, which is left out, narrows the least direct gap by 0.16 eV, and may move the onsets by as much.", "The remaining notes are on the crystal's structure and ground state.", "The crystal's relaxation moved far from the starting structure."]}, "run_times": {"this_property": ["HSE06 single point with band energies (40 atoms, 12 k-points, bands at 8 k-points): 35 s on 16 vCPUs (AMD EPYC).", "r²SCAN+rVV10 single point with independent-particle optics (40 atoms, 36 k-points, 215 bands, k·p interpolation between the k-points): 46 s on 16 vCPUs (AMD EPYC).", "r²SCAN+rVV10 single point with independent-particle optics (40 atoms, 36 k-points, 1 k-point for the optics, 77 empty bands): 26 s on 16 vCPUs (AMD EPYC).", "Together these used 29 vCPU-minutes."]}}